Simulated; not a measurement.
{"formula": "Rb2CuBr3", "space_group": "Pnma", "property": "refractive index and optical absorption", "method": {"name": "r²SCAN+rVV10 by independent particles, moved to HSE06's gap, without excitons, local fields, phonons or spin–orbit coupling", "program": "dft", "known_error": "In our tests on 54 crystals with direct gaps over 1.2 eV, it missed the refractive index measured below the gap by 3% on average, while Abbe numbers were about a quarter too high, and absorption near the edge was often only half the measured."}, "notes": ["The onsets share the error of HSE06's gap. In our tests on 80 compounds of Cu or Ag, HSE06 missed the measured gap by 0.35 eV on average, and was usually too narrow.", "The remaining notes are on the crystal's structure and ground state.", "r²SCAN+rVV10 puts Cu's and Ag's filled d levels too high, so such a compound's gap is typically 1 to 2 eV too narrow, and can close."], "structure": {"cell": {"a": 12.979, "b": 4.334, "c": 13.535}, "sites": [["Rb", "4c", 0.0147, 0.25, 0.1749], ["Rb", "4c", 0.1745, 0.25, 0.5249], ["Cu", "4c", 0.2563, 0.25, 0.8103], ["Br", "4c", 0.1368, 0.25, 0.9502], ["Br", "4c", 0.2748, 0.25, 0.2203], ["Br", "4c", 0.4373, 0.25, 0.8625]], "relaxed_in": "r²SCAN+rVV10", "starting_structure": "a calculated one from the Materials Project"}, "values": {"refractive_index_at_long_wavelengths": 1.74, "electronic_permittivity": 3.03, "refractive_index_at_589_nm": 1.78, "refractive_index_at_589_nm_by_polarisation": {"along a": 1.77, "along b": 1.8, "along c": 1.76}, "birefringence_at_long_wavelengths": 0.028, "birefringence_at_589_nm": 0.038, "abbe_number": 30, "onset_of_direct_absorption_at_1_per_μm_eV": 3.74, "onset_above_band_gap_eV": 0.08, "onset_of_direct_absorption_at_10_per_μm_eV": 4.62, "direct_absorption_at_589_nm_per_μm": 0, "efficiency_of_an_ideal_solar_cell_0.5_μm_thick_by_direct_absorption_percent": 0.4}, "ground_state": {"method": "r²SCAN+rVV10", "program": "dft", "energy_above_hull_meV_per_atom": 0, "magnetic_order": "none"}, "notes_on_the_results": {"notes": ["Every transition is moved up by 1.34 eV, which makes the least direct gap 3.66 eV, as in HSE06. That is also its band gap.", "The transition across r²SCAN+rVV10's least direct gap, at Γ, is allowed: its Kane energy 2|p|²/m is 1.09 eV, as a mean over polarisations (0.18 along a, 2.2 along b and 0.84 along c). That is summed over the 6 transitions within about 0.03 eV of the lowest.", "Some polarisation reaches 1 per μm at 3.72 eV, and at 3.81 eV all of them do, a spread of 0.10 eV. By axis, it is first reached at 3.81 eV along a, 3.72 eV along b and 3.73 eV along c.", "Up to 11 eV, the mean ε₂, smoothed, has peaks of 0.79 at 4.7 eV, 1.5 at 6.1 eV and 4.6 at 9.6 eV."]}, "run_times": {"this_property": ["HSE06 single point with band energies (24 atoms, 12 k-points, bands at 4 k-points): 41 s on 32 vCPUs (AMD EPYC).", "r²SCAN+rVV10 single point with independent-particle optics, 2 runs (24 atoms, 24 k-points): 26 s (1 k-point for the optics, 46 empty bands) and 3.7 min (132 empty bands) on 16 vCPUs (AMD EPYC).", "Together these used 88 vCPU-minutes."]}}